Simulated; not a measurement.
{"material": "amorphous SiO₂/largely crystalline HfO₂ with an oxide layer of Mg", "family": "dipole layers between amorphous silica and largely crystalline hafnia", "design": {"dopant": "Mg", "codopant": null, "share": 50}, "added_cations_1e14_per_cm2": {"Mg": 7.26}, "method": "Learned potentials made this structure. NEP89 quenched the two films, and PET-MAD relaxed them, and then, with every mass set to 25 u, melted the middle of the stack at 5000 K, held it at 3200 K for 4.5 ps, cooled it to 1400 K in 9 ps and then to 100 K, and relaxed it. r²SCAN at 500 eV (PAW, Γ point, dipole correction) then relaxed it for up to 12 steps, towards 0.12 eV/Å. Atoms tagged 0 stayed where the potentials put them, and those tagged 2 moved as one body. A threshold shift is the vacuum step of a blank, which is the same stack with a layer of HfO₂, less this stack's.", "check_against_measurements": "This method missed its check: for six elements, differences between mean shifts were 0.32 V off, where 0.25 was allowed and predicting no change gives 0.44. That supports a large change's direction, and not its size. The other quantities are unchecked.", "limits": "There is no silicon channel, gate metal or fixed charge, and the layer was put at the interface by hand. The potentials have no explicit long-range electrostatics. PET-MAD's energies favour large dipoles more than r²SCAN's do, so it probably exaggerates differences between layers. The slab's free faces can set its gap.", "note": "This is one small glass. Its step scatters by about 0.8 V from glass to glass, so only the mean of many is a prediction. A state's shares are as the DFT code divides it among the atoms, and another division would give other shares.", "caution": "Some of these results are doubtful; see the notes after them.", "zero_of_the_shifts": "The blank only adds HfO₂ to HfO₂, which should shift nothing, yet its vacuum step lies 0.26 ± 0.05 V from that of the stack with no layer, for an unknown cause. So the zero of these shifts is unsure by about that much, and those from the blank were mostly more negative than the measured ones.", "threshold_shift_of_all_cells_V": {"mean": -0.404, "standard_error": 0.085, "cells": 128, "mean_from_the_stack_with_no_layer": -0.139}, "r2SCAN": {"vacuum_step_hafnia_less_silica_eV": -1.534, "slab_gap_eV": 4.299, "highest_filled_state_shares": {"Si": 0.0, "O": 0.94, "Hf": 0.05, "Mg": 0.0}, "lowest_empty_state_shares": {"Si": 0.0, "O": 0.41, "Hf": 0.58, "Mg": 0.01}, "threshold_shift_V": 0.138, "largest_force_left_eV_per_angstrom": 0.092, "dopants": {"Mg": {"effective_coordination_number": 3.88, "oxygen_bond_angstrom": 2.011, "share_of_its_oxygens_on_Si": 0.67, "share_of_its_oxygens_on_Hf": 0.46}}, "Si_O_Si_bridges": 38, "oxygens_on_one_Si": 20, "O_O_bonds": 0}, "structure_from_the_learned_potentials": {"cell_angstrom": [10.5, 10.5, 28.0], "elements": "Si O O Si O O O O O O O O O O Si O O O O Si O Si O Si O O O Si O O Si O Si Si O O O O O Si O O Si Si Si Si Si O O O O O O Si Si O O O Si Si Si Si O O O O O O Si Si O O O O Hf O O Hf Hf O O Hf O O O O O Hf Hf O O Hf Hf O O Hf O O O O O Hf O O O Hf Hf Hf O O Hf O O O Hf O O O O O O O O Hf O Hf Hf Hf Hf O O O O O O O O Hf Hf Hf Hf O O O Mg O Mg O Mg Mg Mg O O O Mg O O Mg Mg O", "tags": "1001111100110100100000001010110110011001000101000001100100111100111110012212212222211111122211212111212122211212122211221122112121112212122211111111111111111111", "positions_angstrom": [[5.614, 5.501, 9.86], [6.033, 1.217, 6.284], [3.886, 8.082, 8.599], [1.585, 4.17, 13.317], [10.241, 0.758, 14.672], [1.535, 9.71, 11.294], [0.001, 0.491, 9.406], [6.696, 4.367, 10.302], [4.447, 2.524, 8.01], [1.002, 2.716, 5.247], [0.592, 1.579, 11.766], [8.24, 2.91, 11.986], [8.086, 0.843, 7.969], [1.528, 7.74, 9.716], [3.244, 1.565, 8.54], [6.092, 9.52, 7.816], [0.464, 4.407, 12.136], [9.304, 9.105, 8.018], [6.905, 5.936, 6.012], [1.547, 9.244, 5.85], [5.449, 5.414, 8.262], [9.769, 4.477, 8.479], [0.288, 3.91, 7.379], [2.596, 6.413, 5.973], [4.837, 9.324, 14.506], [10.462, 9.365, 5.571], [8.234, 9.872, 10.308], [6.982, 0.121, 6.986], [1.671, 5.527, 14.121], [2.951, 3.71, 12.646], [2.14, 1.703, 5.861], [8.8, 5.5, 11.374], [4.419, 4.044, 12.043], [4.805, 9.402, 8.787], [7.857, 9.764, 5.917], [8.972, 3.492, 9.492], [5.237, 5.022, 13.073], [8.753, 5.523, 7.789], [1.642, 5.239, 5.375], [1.116, 1.521, 15.194], [5.622, 3.816, 6.111], [9.032, 7.354, 5.954], [8.516, 5.862, 6.225], [6.649, 2.171, 15.941], [4.952, 2.414, 6.459], [1.075, 0.652, 10.623], [9.152, 8.893, 6.383], [4.192, 6.049, 5.954], [2.104, 0.169, 5.309], [2.278, 7.878, 5.268], [9.487, 4.816, 5.364], [2.599, 1.402, 10.076], [3.025, 7.623, 12.018], [5.515, 5.344, 6.626], [2.284, 7.912, 8.351], [5.132, 9.693, 10.313], [2.138, 6.531, 7.528], [2.01, 1.713, 7.498], [9.015, 10.37, 9.016], [1.704, 8.067, 11.29], [10.449, 5.632, 11.164], [8.16, 4.02, 10.819], [3.814, 0.082, 8.377], [1.738, 9.137, 7.454], [0.199, 5.314, 9.6], [6.687, 2.584, 14.396], [5.985, 6.933, 10.487], [5.782, 0.235, 12.511], [6.104, 9.566, 13.556], [0.465, 4.179, 5.789], [3.65, 2.209, 5.512], [4.268, 5.003, 10.69], [7.282, 10.312, 22.687], [2.034, 3.301, 22.704], [7.104, 8.935, 18.574], [2.034, 10.306, 22.692], [4.477, 6.798, 22.753], [1.703, 8.387, 18.578], [5.906, 3.302, 21.213], [9.721, 3.305, 22.75], [7.281, 3.309, 22.68], [0.661, 10.307, 21.22], [9.723, 6.808, 22.744], [0.592, 6.766, 19.088], [8.556, 6.028, 18.073], [3.72, 6.663, 15.733], [0.897, 1.887, 16.753], [4.074, 10.333, 16.077], [6.911, 4.823, 18.281], [2.034, 6.808, 22.703], [4.477, 3.296, 22.748], [0.663, 3.308, 21.229], [3.047, 4.762, 18.852], [6.743, 3.661, 16.571], [10.046, 5.056, 20.935], [7.94, 1.626, 18.746], [2.07, 8.554, 20.741], [0.924, 10.256, 19.106], [6.089, 0.107, 19.099], [0.964, 2.912, 14.22], [7.318, 8.556, 20.736], [8.52, 6.708, 16.001], [10.045, 8.558, 20.929], [3.257, 7.091, 18.585], [2.073, 5.059, 20.748], [8.576, 8.557, 22.318], [3.326, 1.549, 22.326], [8.884, 9.92, 15.472], [4.83, 5.039, 18.089], [7.32, 5.064, 20.732], [1.748, 1.549, 18.524], [4.477, 10.299, 22.751], [6.236, 7.009, 19.037], [9.723, 10.307, 22.744], [8.573, 1.556, 22.315], [7.317, 1.557, 20.729], [8.625, 10.314, 18.846], [5.364, 8.95, 17.197], [10.045, 1.56, 20.931], [4.79, 1.55, 20.929], [1.432, 8.249, 16.63], [5.246, 1.408, 16.408], [4.795, 5.053, 20.938], [3.326, 8.548, 22.326], [6.219, 2.977, 19.092], [4.877, 6.998, 17.281], [8.573, 5.056, 22.318], [1.787, 6.397, 15.869], [5.907, 10.302, 21.218], [0.868, 3.418, 19.152], [8.776, 3.488, 18.479], [8.21, 8.609, 16.888], [2.07, 1.561, 20.741], [4.794, 8.55, 20.935], [6.564, 6.152, 16.456], [7.283, 6.808, 22.697], [8.021, 5.748, 14.327], [0.664, 6.807, 21.226], [5.912, 6.803, 21.223], [3.329, 5.05, 22.331], [10.27, 4.973, 18.197], [6.599, 8.193, 12.759], [1.846, 5.001, 17.327], [3.23, 0.228, 17.898], [8.375, 7.092, 13.034], [7.814, 1.22, 16.631], [9.894, 2.316, 12.928], [3.363, 2.814, 18.666], [6.616, 1.975, 12.604], [4.813, 1.546, 18.571], [6.434, 4.7, 14.72], [2.511, 0.707, 15.07], [5.015, 2.59, 11.682], [0.349, 7.105, 11.767], [4.34, 0.74, 11.3], [7.356, 10.212, 14.382], [9.202, 8.164, 14.574], [6.762, 8.775, 10.792], [4.801, 6.894, 12.207], [10.257, 5.711, 16.275]]}, "structure_after_r2SCAN": {"cell_angstrom": [10.5, 10.5, 28.0], "elements": "Si O O Si O O O O O O O O O O Si O O O O Si O Si O Si O O O Si O O Si O Si Si O O O O O Si O O Si Si Si Si Si O O O O O O Si Si O O O Si Si Si Si O O O O O O Si Si O O O O Hf O O Hf Hf O O Hf O O O O O Hf Hf O O Hf Hf O O Hf O O O O O Hf O O O Hf Hf Hf O O Hf O O O Hf O O O O O O O O Hf O Hf Hf Hf Hf O O O O O O O O Hf Hf Hf Hf O O O Mg O Mg O Mg Mg Mg O O O Mg O O Mg Mg O", "tags": "1001111100110100100000001010110110011001000101000001100100111100111110012212212222211111122211212111212122211212122211221122112121112212122211111111111111111111", "positions_angstrom": [[5.617, 5.592, 9.855], [6.033, 1.217, 6.284], [3.886, 8.082, 8.599], [1.538, 4.464, 13.341], [10.254, 1.05, 14.676], [1.475, 9.797, 11.286], [0.011, 0.554, 9.367], [6.673, 4.437, 10.318], [4.447, 2.524, 8.01], [1.002, 2.716, 5.247], [0.58, 1.705, 11.72], [8.251, 3.046, 12.0], [8.086, 0.843, 7.969], [1.526, 7.788, 9.72], [3.244, 1.565, 8.54], [6.092, 9.52, 7.816], [0.453, 4.589, 12.122], [9.304, 9.105, 8.018], [6.905, 5.936, 6.012], [1.547, 9.244, 5.85], [5.449, 5.414, 8.262], [9.769, 4.477, 8.479], [0.288, 3.91, 7.379], [2.596, 6.413, 5.973], [4.875, 9.745, 14.475], [10.462, 9.365, 5.571], [8.302, 9.888, 10.313], [6.982, 0.121, 6.986], [1.542, 5.826, 14.141], [2.934, 4.032, 12.731], [2.14, 1.703, 5.861], [8.776, 5.6, 11.294], [4.386, 4.26, 12.067], [4.805, 9.402, 8.787], [7.857, 9.764, 5.917], [8.958, 3.517, 9.496], [5.246, 5.26, 13.043], [8.753, 5.523, 7.789], [1.642, 5.239, 5.375], [1.108, 1.837, 15.206], [5.622, 3.816, 6.111], [9.032, 7.354, 5.954], [8.516, 5.862, 6.225], [6.64, 2.544, 15.934], [4.952, 2.414, 6.459], [1.059, 0.739, 10.607], [9.152, 8.893, 6.383], [4.192, 6.049, 5.954], [2.104, 0.169, 5.309], [2.278, 7.878, 5.268], [9.487, 4.816, 5.364], [2.612, 1.447, 10.074], [2.973, 7.722, 12.026], [5.515, 5.344, 6.626], [2.284, 7.912, 8.351], [5.111, 9.732, 10.317], [2.138, 6.531, 7.528], [2.01, 1.713, 7.498], [9.042, 10.39, 9.001], [1.658, 8.169, 11.284], [10.408, 5.754, 11.108], [8.155, 4.115, 10.8], [3.814, 0.082, 8.377], [1.738, 9.137, 7.454], [0.194, 5.361, 9.569], [6.664, 2.913, 14.383], [6.014, 7.036, 10.449], [5.888, 0.451, 12.383], [6.153, 9.85, 13.51], [0.465, 4.179, 5.789], [3.65, 2.209, 5.512], [4.25, 5.154, 10.675], [7.222, 10.714, 22.675], [1.974, 3.703, 22.692], [7.044, 9.322, 18.562], [1.974, 10.708, 22.68], [4.417, 7.2, 22.741], [1.633, 8.779, 18.563], [5.846, 3.703, 21.201], [9.661, 3.707, 22.738], [7.221, 3.71, 22.668], [0.601, 10.708, 21.208], [9.663, 7.21, 22.732], [0.527, 7.158, 19.086], [8.483, 6.4, 18.066], [3.606, 7.142, 15.709], [0.876, 2.25, 16.748], [4.092, 10.718, 16.065], [6.838, 5.208, 18.263], [1.974, 7.21, 22.691], [4.417, 3.698, 22.736], [0.603, 3.71, 21.217], [2.991, 5.179, 18.841], [6.732, 4.041, 16.55], [9.986, 5.458, 20.923], [7.885, 2.009, 18.739], [2.01, 8.956, 20.729], [0.894, 10.661, 19.096], [6.034, 0.502, 19.083], [0.94, 3.189, 14.214], [7.258, 8.958, 20.724], [8.458, 7.063, 15.997], [9.985, 8.959, 20.917], [3.199, 7.502, 18.565], [2.013, 5.46, 20.736], [8.516, 8.958, 22.306], [3.266, 1.951, 22.314], [8.885, 10.241, 15.476], [4.761, 5.434, 18.038], [7.26, 5.466, 20.72], [1.732, 1.945, 18.519], [4.417, 10.7, 22.739], [6.167, 7.401, 19.017], [9.663, 10.708, 22.732], [8.513, 1.958, 22.303], [7.257, 1.959, 20.717], [8.564, 10.696, 18.844], [5.322, 9.336, 17.181], [9.985, 1.961, 20.919], [4.73, 1.951, 20.917], [1.264, 8.625, 16.639], [5.231, 1.806, 16.411], [4.735, 5.454, 20.926], [3.266, 8.95, 22.314], [6.16, 3.372, 19.076], [4.806, 7.383, 17.239], [8.513, 5.458, 22.306], [1.684, 6.787, 15.846], [5.847, 10.704, 21.206], [0.822, 3.808, 19.139], [8.727, 3.863, 18.483], [8.152, 8.97, 16.88], [2.01, 1.963, 20.729], [4.734, 8.952, 20.923], [6.491, 6.54, 16.412], [7.223, 7.209, 22.685], [8.03, 6.091, 14.312], [0.604, 7.209, 21.214], [5.852, 7.204, 21.211], [3.269, 5.451, 22.319], [10.207, 5.351, 18.2], [6.599, 8.427, 12.775], [1.802, 5.406, 17.308], [3.21, 0.642, 17.87], [8.487, 7.422, 13.035], [7.795, 1.586, 16.613], [9.928, 2.475, 12.915], [3.325, 3.231, 18.696], [6.59, 2.228, 12.625], [4.768, 1.954, 18.553], [6.448, 5.023, 14.664], [2.51, 1.049, 15.068], [4.928, 2.776, 11.755], [0.261, 7.246, 11.727], [4.383, 0.895, 11.254], [7.41, 10.518, 14.313], [9.235, 8.492, 14.594], [6.776, 8.885, 10.78], [4.803, 7.095, 12.162], [10.19, 6.077, 16.288]]}, "notes_on_the_results": {"known_limit": "The melt's height was fixed by an assumed volume for each oxide, mostly near its crystal's, so the added thickness largely repeats that input, and says little about which volumes suit a glass. Also, the blank's own HfO₂ opens about two Si–O–Si bridges a cell, and leaves about four more oxygens on one Si, so a gain in bridges against the blank needn't mean that a layer makes any. "}, "run_times": ["melt and quench of 2 cells with the learned potential PET-MAD, 64 runs (160 atoms): 1,959 to 4,689 s each on 4 vCPUs (AMD EPYC, Intel Xeon).", "r²SCAN relaxation, 128 runs (160 atoms): 95 to 532 s each on 16 vCPUs (AMD EPYC, Intel Xeon).", "HSE06 single point, 4 runs (160 atoms): 400 to 609 s each on 16 vCPUs (AMD EPYC, Intel Xeon)."]}